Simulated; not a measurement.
{"formula": "Li3Y2AlS6", "space_group": "C2/m", "property": "effective masses", "method": {"name": "r²SCAN without spin–orbit coupling or phonons, as the bare bands' conductivity masses, averaged over each edge's carriers at 300 K", "program": "The DFT code and BoltzTraP2 26.3.1", "known_error": "In our tests against HSE06 with spin–orbit coupling, r²SCAN's mean masses were 8% off for the electrons of 12 semiconductors and 13% off for the holes of nine, which were mostly too light."}, "notes": ["A carrier's mass is the harmonic mean over directions.", "The distance to the next band is the least at one k-point, among the states within 0.1 eV of the edge.", "Coordinates of k are in the reciprocal axes of the conventional cell.", "The remaining notes are on the crystal's structure and ground state.", "The gap in r²SCAN is typically 20 to 30% too narrow, by our tests."], "values": {"electron_mass_mₑ": 0.5, "electron_masses_by_direction_mₑ": {"at 2° from a": 0.35, "along b": 0.37, "at 2° from the normal to the ab plane": 2.2}, "electron_density_of_states_mass_mₑ": 0.98, "effective_density_of_conduction_states_at_300_K_per_cm3": 2.4e+19, "conduction_bottom_at": "near k = (0.32, 0.99, −0.4)", "distance_to_the_next_conduction_band_eV": 0.74, "hole_mass_mₑ": 1.1, "hole_masses_by_direction_mₑ": {"at 3° from the normal to the ab plane": 0.65, "along b": 1.6, "at 3° from a": 2.1}, "hole_density_of_states_mass_mₑ": 3.3, "effective_density_of_valence_states_at_300_K_per_cm3": 1.5e+20, "valence_top_at": "near k = (0, 0.38, 0)", "distance_to_the_next_valence_band_eV": 0.0}, "structure": {"cell": {"a": 6.559, "b": 11.402, "c": 6.483, "beta": 109.15}, "sites": [["Li", "2a", 0, 0, 0], ["Li", "4g", 0, 0.3488, 0], ["Y", "4h", 0, 0.168, 0.5], ["Al", "2d", 0, 0.5, 0.5], ["S", "4i", 0.2706, 0, 0.7354], ["S", "8j", 0.2312, 0.3476, 0.7412]], "relaxed_in": "r²SCAN", "starting_structure": "a calculated one from the Alexandria database"}, "ground_state": {"method": "r²SCAN", "program": "dft", "energy_above_hull_meV_per_atom": 67, "magnetic_order": "none"}, "run_times": {"this_property": ["r²SCAN single point with band energies, 5 runs (12 atoms, 36 k-points): from 8 s (bands at 249 k-points) to 12 s (bands at 286 k-points) on 16 vCPUs (Intel Xeon), summing to 49 s.", "r²SCAN single point with band energies (12 atoms, 36 k-points, bands at 2 k-points): 8 s on 4 vCPUs (Intel Xeon).", "BoltzTraP2, band interpolation and Boltzmann transport (12 atoms, 4 bands, 583 irreducible k-points): 7 s on 4 vCPUs (Intel Xeon).", "Together these used 14 vCPU-minutes."]}}